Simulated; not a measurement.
{"formula": "Ba2AlTaO6", "space_group": "Fm-3m", "property": "elastic stiffness", "method": {"name": "r²SCAN, from the stresses under strains of about 1% with the atoms relaxed, at 0 K", "program": "dft", "known_error": "In our tests of r²SCAN on semiconductors and insulators without moments, the bulk modulus was typically 6% from the measured one (167 crystals), and the shear modulus 4%, mostly too high (57)."}, "notes": ["The constants are the independent ones, in Voigt's notation.", "The first three moduli are a polycrystal's, as Hill's means of Reuss's and Voigt's bounds, and they give the sound speeds and the Debye temperature. The hydrostatic bulk modulus is a single crystal's, in the limit of zero pressure. The minimum conductivity is Cahill's estimate of what vibrations alone would carry in the same solid fully disordered, at high temperature, and isn't the crystal's.", "An elastically stable crystal can still have unstable vibrations.", "The values leave out spin–orbit coupling.", "The remaining notes are on the crystal's structure and ground state.", "In a wide-gap oxide of Ti, V, Nb, Ta, Mo or W, the gap in r²SCAN is typically 0 to 15% below the measured edge of absorption, by our tests.", "With spin–orbit coupling a gap in r²SCAN is usually too narrow, so it needn't be nearer the real one than the gap without."], "values": {"bulk_modulus_GPa": 178, "shear_modulus_GPa": 105, "young_modulus_GPa": 264, "poisson_ratio": 0.25, "elastically_stable": true, "elastic_constants_GPa": {"C11": 270, "C12": 133, "C44": 141}, "density_g_per_cm3": 7.58, "hydrostatic_bulk_modulus_GPa": 178, "bulk_modulus_bounds_GPa": [178, 178], "shear_modulus_bounds_GPa": [99.0, 112], "universal_anisotropy_index": 0.64, "bulk_over_shear_modulus": 1.69, "young_moduli_along_x_y_z_GPa": [182, 182, 182], "linear_compressibilities_along_x_y_z_per_TPa": [1.87, 1.87, 1.87], "longitudinal_sound_speed_km_per_s": 6.48, "transverse_sound_speed_km_per_s": 3.73, "mean_sound_speed_km_per_s": 4.14, "debye_temperature_K": 529, "minimum_lattice_thermal_conductivity_W_per_m_K": 1.4}, "structure": {"cell": {"a": 7.974}, "sites": [["Ba", "8c", 0.25, 0.25, 0.25], ["Al", "4a", 0, 0, 0], ["Ta", "4b", 0.5, 0.5, 0.5], ["O", "24e", 0.2479, 0, 0]], "relaxed_in": "r²SCAN", "starting_structure": "a calculated one from the Alexandria database"}, "ground_state": {"method": "r²SCAN", "program": "dft", "energy_above_hull_meV_per_atom": 0, "magnetic_order": "none"}, "run_times": {"this_property": ["r²SCAN relaxation in a fixed cell for the elastic constants, 2 runs (10 atoms, 5×5×5 k-mesh, 4 steps): 25 s each on 4 vCPUs (Intel Xeon)."]}}